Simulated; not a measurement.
{"formula": "AcZnGeH", "space_group": "P3m1", "property": "effective masses", "method": {"name": "r²SCAN without spin–orbit coupling or phonons, as the bare bands' conductivity masses, averaged over each edge's carriers at 300 K", "program": "The DFT code and BoltzTraP2 26.3.1", "known_error": "In our tests against HSE06 with spin–orbit coupling, r²SCAN's mean masses were 8% off for the electrons of 12 semiconductors and 13% off for the holes of nine, which were mostly too light."}, "notes": ["A carrier's mass is the harmonic mean over directions.", "The distance to the next band is the least at one k-point, among the states within 0.1 eV of the edge.", "Spin–orbit coupling on its heavy atoms can change the masses markedly.", "Spin–orbit coupling splits a degenerate valence top, and can make the holes' density-of-states mass lighter."], "values": {"electron_mass_mₑ": 0.18, "electron_masses_by_direction_mₑ": {"in the ab plane": 0.13, "along c": 0.6}, "electron_density_of_states_mass_mₑ": 0.22, "effective_density_of_conduction_states_at_300_K_per_cm3": 2.6e+18, "conduction_bottom_at": "Γ", "distance_to_the_next_conduction_band_eV": 2.33, "hole_mass_mₑ": 0.18, "hole_masses_by_direction_mₑ": {"in the ab plane": 0.14, "along c": 0.63}, "hole_density_of_states_mass_mₑ": 0.35, "effective_density_of_valence_states_at_300_K_per_cm3": 5.1e+18, "valence_top_at": "A", "distance_to_the_next_valence_band_eV": 0.0}, "structure": {"cell": {"a": 4.341, "c": 4.672}, "sites": [["Ac", "1a", 0, 0, 0], ["Zn", "1b", "1/3", "2/3", 0.4708], ["Ge", "1c", "2/3", "1/3", 0.5299], ["H", "1b", "1/3", "2/3", 0.0771]], "relaxed_in": "r²SCAN", "starting_structure": "a calculated one from the Alexandria database"}, "ground_state": {"method": "r²SCAN", "program": "dft", "energy_above_hull_meV_per_atom": 0, "magnetic_order": "none"}, "notes_on_the_results": {"notes": ["Two bands meet at the valence top, to within 5 meV.", "The remaining notes are on the crystal's structure and ground state.", "At its size, the gap in r²SCAN is typically 20 to 40% too narrow, by our tests, and can be under half the real one."]}, "run_times": {"this_property": ["r²SCAN single point with band energies, 5 runs (4 atoms, 336 k-points): from 17 s (bands at 102 k-points) to 45 s (bands at 320 k-points) on 4 vCPUs (Intel Xeon), summing to 2.5 min.", "BoltzTraP2, band interpolation and Boltzmann transport (4 atoms, 3 bands, 598 irreducible k-points): 11 s on 4 vCPUs (AMD EPYC).", "Together these used 11 vCPU-minutes."]}}